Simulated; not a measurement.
{"formula": "Bi2S3", "space_group": "C2/m", "property": "a calculation that gave no result", "of": {"calculation": "a search for hops corrected by DFT", "settings": {"ion": "Bi", "by": "interstitial", "directions": 1}}, "method": {"name": "a search for hops corrected by DFT, for the crystal as relaxed in r²SCAN+rVV10", "program": "UPET 0.3.1, and the DFT code"}, "notes": ["The remaining notes are on the crystal's structure and ground state.", "The ground state's two gaps alone don't show whether spin–orbit coupling has inverted the bands.", "Without spin–orbit coupling, the gap in r²SCAN+rVV10 of a compound of Pb, Bi or Po can be far wider than the real one, as it is in PbTe and Bi₂Te₃.", "With spin–orbit coupling a gap in r²SCAN+rVV10 is usually too narrow, unless the bands are inverted, so it needn't be nearer the real one than the gap without."], "structure": {"cell": {"a": 17.387, "b": 4.026, "c": 11.217, "beta": 95.25}, "sites": [["Bi", "4i", 0.1507, 0, 0.467], ["Bi", "4i", 0.1637, 0, 0.0784], ["Bi", "4i", 0.4804, 0, 0.202], ["S", "2a", 0, 0, 0], ["S", "4i", 0.0321, 0, 0.6459], ["S", "4i", 0.2947, 0, 0.3913], ["S", "4i", 0.3234, 0, 0.0865], ["S", "4i", 0.3633, 0, 0.7447]], "relaxed_in": "r²SCAN+rVV10", "starting_structure": "a calculated one from the Alexandria database"}, "ground_state": {"method": "r²SCAN+rVV10", "program": "dft", "energy_above_hull_meV_per_atom": 32, "magnetic_order": "none"}, "notes_on_the_results": {"notes": ["No barrier is given for interstitial Bi, since DFT didn't settle the saddle in 10 steps from the learned potential's structure. The search ran in the learned potential PET-OMat, in a supercell of 45 atoms that repeats every 10.6 Å, with the crystal's lattice held. The interstitial is made by adding Bi³⁺, against a uniform background charge. A real interstitial may take a lower charge than that. As the potential relaxes it in this supercell, without DFT, the interstitial can rest in several forms. Form A is at (0.19, 0.00, 0.75), with 6 S at 2.69 to 2.94 Å and 6 Bi at 3.57 to 3.87 Å. Form B, which is 0.03 eV higher, is at (0.00, 0.50, 0.50), with 4 S at 2.78 Å and 6 Bi at 3.40 to 3.57 Å. Form C, which is 0.49 eV higher, is at (0.46, 0.15, 0.43), with 3 S at 2.59 to 2.95 Å and 2 Bi at 2.99 to 3.31 Å (1 atom of S has moved 1.4 Å). Form D, which is 0.70 eV higher, is a pair of Bi atoms 2.95 Å apart that share one Bi2 site. In r²SCAN+rVV10, form A is the lowest, and form D is 0.74 eV higher, form B is 1.53 eV higher and form C is 1.60 eV higher. As DFT relaxed form D, an atom moved 1.1 Å, so its energy may be another form's. Energies are counted from the interstitial's lowest form, and the potential's values, in the same supercell, are in brackets. Those values, all of the potential's other figures below and the lengths of the hops come from structures that the potential relaxed and DFT didn't. The interstitial's hop calculated in r²SCAN+rVV10 is one from form A to form D, in which 2 atoms move together, by 2.38 and 1.24 Å, with its saddle at 2.00 eV (0.89). DFT's steps broke off before they had settled the saddle at 2.00 eV, so that energy is only the last step's, and is no result. The potential's own energies, on structures that it relaxed and DFT didn't, give 0.89 eV in this supercell. Taken as they stand, DFT's give a path along b at 2.00 eV. That figure comes from a run that broke down, so it is no result. Within one search, any second potential only recalculates the energies, with no atom moved, and its figures aren't given here.", "The remaining notes are on the crystal's structure and ground state.", "The crystal lies 32 meV per atom above another structure of this formula, a measured one (COD 9003474) in space group Pnma."]}, "run_times": {"this_calculation": ["The learned potential PET-MAD, relaxations and nudged elastic bands for an interstitial's hops, then single points of the smaller cell in PET-OMat (46 atoms, at least 22 paths, minima and saddles relaxed again with 316 atoms): 82 min on 16 vCPUs (AMD EPYC).", "The learned potential PET-OMat, relaxations and nudged elastic bands for an interstitial's hops, then single points of the smaller cell in PET-MAD (46 atoms, at least 23 paths, minima and saddles relaxed again with 316 atoms): 81 min on 16 vCPUs (AMD EPYC).", "The learned potential PET-OMat, finite-difference Hessian to precondition DFT's steps, 5 runs (46 atoms): 19 to 26 s each on 4 vCPUs (AMD EPYC), summing to 2.0 min.", "r²SCAN+rVV10 single point, 35 runs (46 atoms, 1 k-point, charged cell): 20 to 47 s each on 4 vCPUs (Intel Xeon), summing to 16 min.", "Together these used 45 vCPU-hours."]}}